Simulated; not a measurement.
{"step": "Al–O + H₂O → Al–OH + H–O", "site": "one of the stack's own Al–O bonds", "place": "1.2 Å into the amorphous Al₂O₃ from interface 1, the upper cation-terminated (001) face of GaAs under Al₂O₃", "stack": "Al₂O₃ on Ga-terminated GaAs(001)", "series": ["the reactions of one bond (at Al200–O114, one of the stack's own Al–O bonds) in a stack of Al₂O₃ on Ga-terminated GaAs(001), by the reagent"], "model": "The clean cell has 257 atoms and is 11.3 × 11.3 Å in the plane. It repeats 18 Å of GaAs and 13 Å of amorphous Al₂O₃, with no vacuum. The cell is a periodic stack of 18 Å of GaAs(001), at its own r²SCAN lattice in the plane, and 13 Å of amorphous Al₂O₃, of about 3.2 g/cm³. The channel's two faces have 31 Ga–O and 2 Ga–H bonds. The film has just enough oxygen to close every shell. The learned potentials NEP89 and PET-MAD melted the film and cooled it over about 140 ps, with restraints that kept the faces' chosen bonds, the layers and a small dipole, and kept it from crystallising. It was chosen from several such quenches for a clean gap and a weak field in the channel, in r²SCAN. r²SCAN made and undid 24 defects in it, to let it settle, and relaxed its atoms and its period. A real interface has many local structures, and this is only one model.", "method": "Plane-wave PAW DFT in our DFT code, with waves that fade out about a cutoff of 510 eV and end at 561, the one k-point (¼, ¼, ¼) and 0.01 eV of Gaussian smearing. A model of springs sketched routes for this step, with its possible partners and the sides from which they meet. A learned potential followed those, and proposed 3 routes. The meta-GGA r²SCAN took a single point at each one's top, and relaxed the ends of the lowest 1, with all atoms free in a fixed lattice. It ran a climbing-image nudged elastic band of five inner images on 1 of them. The screened hybrid HSE06 then relaxed that route's ends and band again. The values in the double range-separated hybrid HISS are single points on HSE06's structures. The values in r²SCAN+rVV10 and the GGA RPBE are single points on r²SCAN's structures. The periodic images of each stage's fitted dipole are removed by this study's own model of layered dielectrics. Every functional's start, top and end were solved with a search for lower electronic states. This is one step at one site of one model, and another mechanism can be lower. The energies have no vibrations, tunnelling or temperature.", "known_errors": "Against 10 measured activation energies of H₂'s reaction with dangling bonds and of the H's loss, with zero-point terms, HSE06 was 0.35 eV off on average (16% of their size). That missed our marks, but beat predicting no change between like cases. The others' mean misses were: HISS 0.36 eV (17%), r²SCAN 0.39 eV (18%). At the Si and Ge of a channel, its barriers counted from H₂ in the gas were on average 0.33 eV too low (21%), and its energies to free an H atom 0.48 eV too high (18%). Some of the measured barriers count from H₂ dissolved in the oxide, which could move that first error by 0.1 eV (6%) either way. Those are all in Si, SiGe, SiC or SiO₂, and no other material's, passivant's or step's energy was checked. In 162 cases drawn at random, a wider search from another seed found a top over 0.1 eV lower in r²SCAN for 11, by up to 1.05 eV (65% of its barrier). In 124 cases, VASP's r²SCAN barrier on the same structures differed by 0.01 eV on average (0.9%).", "conventions": "The reaction energy is the end's less the start's. Each is this route's own local minimum, with the reactants or the products side by side, and their lowest form can lie well under it. Atoms keep their numbers in the clean stack, but for added ones and the site's own H, which follow those, and z runs across the layers. Each near atom is given in one periodic image, so a bond may cross the cell's edge. An IAO charge is an atom's charge in our DFT code's intrinsic atomic orbitals.", "bonds_in_HSE06": {"broken": ["O114–Al200", "Al254–O258", "O258–H260"], "formed": ["O114–H260", "Al170–O258", "Al200–O258"]}, "barrier_eV": {"HSE06": 0.99, "HISS": 1.1, "r²SCAN": 1.03, "r²SCAN+rVV10": 1.02, "RPBE": 0.99}, "reverse_barrier_eV": {"HSE06": 0.1, "HISS": 0.14, "r²SCAN": 0.09, "r²SCAN+rVV10": 0.09, "RPBE": 0.09}, "reaction_energy_eV": {"HSE06": 0.89, "HISS": 0.95, "r²SCAN": 0.94, "r²SCAN+rVV10": 0.93, "RPBE": 0.89}, "eV over the neutral site alone and H₂O in the gas": {"start": {"HSE06": -0.31, "HISS": -0.37, "r²SCAN": -0.61, "r²SCAN+rVV10": -0.87, "RPBE": 0.18}, "top": {"HSE06": 0.69, "HISS": 0.72, "r²SCAN": 0.42, "r²SCAN+rVV10": 0.15, "RPBE": 1.16}, "end": {"HSE06": 0.59, "HISS": 0.58, "r²SCAN": 0.33, "r²SCAN+rVV10": 0.06, "RPBE": 1.07}}, "agreement_of_the_functionals": {"spread_of_the_barrier": "0.11 eV, or 11% of HSE06's barrier", "all_give_the_reaction_energy_one_sign": true}, "paths": {"HSE06": {"distance_along_it_angstrom": [0.0, 0.82, 1.64, 2.39, 3.27, 4.03, 4.71], "uncorrected_energy_eV": [0.0, 0.12, 0.29, 0.53, 0.62, 1.0, 0.9], "lengths_angstrom": {"O114–Al200": [2.05, 2.03, 2.0, 2.0, 2.0, 2.27, 2.55], "O114–H260": [3.61, 3.38, 3.02, 2.54, 1.96, 1.18, 0.99], "Al170–O258": [3.0, 2.5, 2.12, 2.08, 2.03, 1.89, 1.86], "Al200–O258": [3.17, 2.94, 2.8, 2.73, 2.55, 2.4, 2.18], "Al254–O258": [2.12, 2.38, 2.79, 2.98, 3.26, 3.33, 3.19], "O258–H260": [0.97, 0.97, 0.97, 0.96, 0.97, 1.25, 1.72]}}, "r²SCAN": {"distance_along_it_angstrom": [0.0, 0.8, 1.6, 2.5, 3.33, 4.05, 4.77], "uncorrected_energy_eV": [0.0, 0.13, 0.3, 0.58, 0.66, 1.03, 0.94], "lengths_angstrom": {"O114–Al200": [2.06, 2.05, 2.01, 2.01, 2.01, 2.28, 2.56], "O114–H260": [3.64, 3.4, 3.05, 2.49, 1.92, 1.18, 0.99], "Al170–O258": [3.01, 2.56, 2.14, 2.09, 2.02, 1.9, 1.86], "Al200–O258": [3.18, 2.95, 2.8, 2.71, 2.54, 2.39, 2.14], "Al254–O258": [2.11, 2.36, 2.76, 3.0, 3.27, 3.32, 3.18], "O258–H260": [0.97, 0.97, 0.97, 0.97, 0.98, 1.27, 1.77]}}}, "hydrogen's_vibrations_in_r²SCAN": {"moving_atoms_with_all_others_held": ["H260"], "harmonic_modes_per_cm": {"start": [733, 1202, 3425], "top": ["334i", 1413, 1562], "end": [723, 1327, 3097]}, "zero_point_energy_to_add_eV": {"barrier": {"H": -0.148, "D": -0.105}, "reverse_barrier": {"H": -0.135, "D": -0.095}, "reaction_energy": {"H": -0.013, "D": -0.009}}}, "rates": {"about": "Estimates as (kT/h) exp(−barrier/kT), with any zero-point term above, and with no entropy or tunnelling. They are for atoms that already lie as at that end, so the supply of a reactant isn't in them. A barrier under 0.15 eV has none, nor has a path with no top between its ends, or an end that is held or that lies over a dip. The isotope ratio is from the harmonic partition functions of the modes above. An error of 0.1 eV is a factor of 18 at 125 °C, and of 6 at 400 °C.", "forward at 125 °C": {"log10_per_second": {"HSE06": 2.3, "HISS": 0.9, "r²SCAN": 1.8, "r²SCAN+rVV10": 1.9, "RPBE": 2.3}, "spread_in_decades": 1.4, "rate_over_that_with_D_for_every_moving_H": 3.9}, "forward at 400 °C": {"log10_per_second": {"HSE06": 6.8, "HISS": 6.0, "r²SCAN": 6.5, "r²SCAN+rVV10": 6.6, "RPBE": 6.8}, "spread_in_decades": 0.8, "rate_over_that_with_D_for_every_moving_H": 2.4}}, "electrons_in_HSE06": {"gap of GaAs, eV": 1.25, "start": {"iao_charges": {"O258": -0.66, "H259": 0.39, "H260": 0.39, "O114": -0.86, "Al200": 1.3}}, "top": {"iao_charges": {"O258": -0.75, "H259": 0.38, "H260": 0.37, "O114": -0.79, "Al200": 1.3}}, "end": {"iao_charges": {"O258": -0.81, "H259": 0.38, "H260": 0.38, "O114": -0.75, "Al200": 1.3}}}, "ends_in_HSE06": {"start": [{"atom": "O258", "bonds_angstrom": {"H260": 0.971, "H259": 0.984, "Al254": 2.122}, "bond_angles_degrees": [107.9, 114.0, 131.7]}, {"atom": "H259", "bonds_angstrom": {"O258": 0.984}}, {"atom": "H260", "bonds_angstrom": {"O258": 0.971}}, {"atom": "O114", "bonds_angstrom": {"Al167": 1.81, "Ga102": 1.818, "Al200": 2.047}, "bond_angles_degrees": [91.5, 97.0, 141.6]}, {"atom": "Al200", "bonds_angstrom": {"O152": 1.795, "O242": 1.847, "O105": 1.856, "O155": 1.9, "O114": 2.047}}], "end": [{"atom": "O258", "bonds_angstrom": {"H259": 0.963, "Al170": 1.855, "Al200": 2.177}, "bond_angles_degrees": [86.7, 118.2, 144.4]}, {"atom": "H259", "bonds_angstrom": {"O258": 0.963}}, {"atom": "H260", "bonds_angstrom": {"O114": 0.994}}, {"atom": "O114", "bonds_angstrom": {"H260": 0.994, "Al167": 1.868, "Ga102": 1.934}, "bond_angles_degrees": [93.2, 95.5, 164.7]}, {"atom": "Al200", "bonds_angstrom": {"O152": 1.806, "O155": 1.812, "O105": 1.855, "O242": 1.927, "O258": 2.177}}]}, "near_atoms_in_HSE06_angstrom": {"start": {"H260": [-1.36, -1.89, -0.06], "O114": [-0.78, 1.66, -0.24], "O258": [-1.01, -2.61, 0.49], "H259": [-0.07, -2.75, 0.24], "Al200": [-1.95, 0.39, 0.85], "O152": [-0.32, 0.25, 1.58], "Al167": [0.56, 1.83, 0.97], "Ga102": [-1.21, 0.81, -1.79], "Al170": [0.31, -0.94, 2.61], "O105": [-2.36, -0.39, -0.78], "O168": [2.21, 1.11, 1.61], "As94": [0.43, -0.59, -2.91], "Ga97": [2.11, -1.89, -1.73], "O155": [-2.64, -1.15, 1.72], "O206": [1.46, -2.16, 2.07], "O109": [1.62, -3.01, -0.28], "O111": [1.78, 3.04, 0.22], "O242": [-3.1, 1.75, 1.37], "Al215": [2.98, -2.11, 0.88], "O163": [-0.41, 2.85, 2.16], "O256": [-0.85, -1.83, 3.46], "Ga101": [-3.67, -1.68, -1.48], "Al254": [-2.03, -2.87, 2.34], "Al147": [-2.23, 3.15, 2.1], "Al159": [0.95, -3.62, 2.94], "Al175": [-4.31, -1.25, 1.43], "O176": [-0.71, -4.14, 2.58], "Al172": [1.69, -4.73, 0.14], "O116": [-0.01, -5.41, 0.19], "O251": [-3.37, -4.06, 1.7]}, "top, those over 0.1 Å from the start": {"H260": [0.0, 0.0, 0.0], "O114": [-0.27, 1.12, -0.26], "O258": [-0.07, -1.12, 0.55], "H259": [0.35, -1.9, 0.13], "Al200": [-1.96, 0.28, 1.0], "O152": [-0.57, 0.64, 2.09], "Al167": [0.6, 1.92, 1.14], "Ga102": [-1.25, 0.7, -1.81], "Al170": [0.25, -0.9, 2.4], "O105": [-2.51, -0.23, -0.72], "O155": [-2.6, -1.31, 1.69], "O206": [1.58, -2.16, 2.15], "O163": [-0.42, 3.16, 2.05], "Al254": [-2.1, -2.93, 2.48], "O176": [-0.72, -4.08, 2.35]}, "end, those over 0.1 Å from the start": {"H260": [0.18, 0.31, -0.2], "O114": [-0.08, 1.24, -0.4], "O258": [-0.25, -1.16, 0.59], "H259": [0.02, -1.98, 0.16], "Al200": [-1.92, 0.17, 0.99], "O152": [-0.52, 0.69, 2.0], "Al167": [0.64, 1.98, 1.15], "Ga102": [-1.26, 0.71, -1.84], "Al170": [0.24, -0.9, 2.37], "O105": [-2.49, -0.21, -0.73], "O155": [-2.64, -1.32, 1.73], "O206": [1.56, -2.16, 2.13], "O111": [1.84, 3.12, 0.27], "O163": [-0.42, 3.2, 2.04], "Al254": [-2.1, -2.93, 2.49], "O176": [-0.72, -4.09, 2.37]}}, "run_times": ["r²SCAN relaxation in our DFT code (257 atoms): 99 s on 16 vCPUs (AMD EPYC).", "r²SCAN single point with a search for lower states in our DFT code (257 atoms): 109 s on 32 vCPUs (AMD EPYC).", "sketches of the reaction's routes from a model of springs: 4 s on 2 vCPUs (AMD EPYC).", "searches for saddles and their ends with a learned potential, and not DFT (260 atoms): 77 s on one shared H100.", "r²SCAN single point in our DFT code, 3 runs (260 atoms): 109 to 120 s each on 16 vCPUs (AMD EPYC, Intel Xeon 6975P-C).", "r²SCAN relaxation of a reaction's end in our DFT code, 2 runs (260 atoms): 195 to 346 s each on 16 vCPUs (Intel Xeon, Intel Xeon Platinum 8488C).", "r²SCAN elastic band in our DFT code (260 atoms): 1,303 s on 32 vCPUs (Intel Xeon).", "r²SCAN single point with a search for lower states in our DFT code, 3 runs (260 atoms): 15 to 19 s each on one H100.", "HSE06 relaxation in our DFT code (257 atoms): 25 s on one H200.", "HSE06 single point with a search for lower states in our DFT code (257 atoms): 46 s on one H200.", "HSE06 relaxation of a reaction's end in our DFT code (260 atoms): 533 s on 32 vCPUs (Intel Xeon).", "HSE06 relaxation of a reaction's end in our DFT code (260 atoms): 21 s on one H100.", "HSE06 elastic band in our DFT code (260 atoms): 133 s on one H100.", "HSE06 single point with a search for lower states in our DFT code, 3 runs (260 atoms): 51 to 64 s each on one H100.", "HISS single point with a search for lower states in our DFT code, 3 runs (260 atoms): 68 to 77 s each on one H100.", "HISS single point with a search for lower states in our DFT code (257 atoms): 120 s on one H200.", "RPBE single point with a search for lower states in our DFT code, 3 runs (260 atoms): 15 to 18 s each on one H100.", "RPBE single point with a search for lower states in our DFT code (257 atoms): 240 s on 32 vCPUs (Intel Xeon).", "r²SCAN+rVV10 single point with a search for lower states in our DFT code, 3 runs (260 atoms): 19 to 25 s each on one H100.", "r²SCAN+rVV10 single point with a search for lower states in our DFT code (257 atoms): 240 s on 32 vCPUs (Intel Xeon).", "r²SCAN displacements of hydrogen in our DFT code, 3 runs (260 atoms): 425 to 576 s each on 16 vCPUs (Intel Xeon)."]}